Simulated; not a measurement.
{"fragment": "TiCpNCl2", "formula": "TiC5H5NCl2", "abbreviations": {"Cp": "cyclopentadienyl, C5H5"}, "face": "TiN(100)", "about": "Part of a network of reactions for the thermal atomic layer deposition of TiN on itself. The slab was cut from the crystal at rev-vdW-DF2's lattice (a = 4.230 Å), and is 6.4 Å thick, with its lowest 50% of atoms held and N and Ti outermost. In rev-vdW-DF2 it had the lowest surface energy of 6 endings with the film's own formula, of 6 low-index faces that aren't polar, each in its smallest cell. In rev-vdW-DF2's tests of this slab with Cl, CO and an adatom, a finer k-mesh than the energies' moved an energy of adsorption by up to 0.03 eV (1.4%), a wider cell (where the site was the same) by 0.010 eV (0.5%), and more held layers by 0.12 eV (6.2%), where the percentages are of those energies' mean size. Its low work function can bring the program's warning of density in the vacuum, but 7.5 Å more vacuum moved the energies of NH₃, NH₂ and Br by under 0.001 eV (0.1% of their binding). Vibrations are taken on a rigid slab, so by the reduced mass the stretch of a bond to one of its N, other than H's, can be a quarter or more too low.", "method": "Plane-wave PAW DFT. rev-vdW-DF2 made the structures and vibrations, from starts that learned potentials proposed, and r²SCAN+rVV10, optB88-vdW and RPBE are single points on those structures. optB88-vdW is close kin to rev-vdW-DF2, so their agreement shows little, and RPBE has no dispersion, so it binds large fragments too weakly. A star marks what is adsorbed. Each fragment is alone in its cell on a clean face, where a film that grows is crowded and rough. Energies are electronic, with no zero-point energy unless they say so. The slab is Ti48N48, with its lowest 48 atoms held, in a cell of 1.07 nm² by 25 Å, with a dipole correction. Its k-mesh is 2×2 shifted for structures and 3×3 for energies, which are extrapolated from a Gaussian smearing of 0.2 eV. Each energy had a search for lower electronic states. rev-vdW-DF2's also tested for a magnet, and the other methods have spin only where it found one. Free molecules and solids were relaxed in rev-vdW-DF2 too, in cells and meshes of their own, and each method has one cutoff for them and the slab. Atoms count as bonded within 1.22 times the sum of their covalent radii plus 0.1 Å, and hollows of different stacking aren't told apart. Wavenumbers are with the slab held still, so by the reduced mass the stretch of a bond to one of its atoms is too low, by up to about half where that atom is much the lighter.", "search": "The learned potential PET-MAD relaxed 112 starts, which were made by docking it at random sites. It then tried 96 changes to the lowest. Another learned potential relaxed 144 more starts. DFT relaxed 3 of the proposed structures.", "known_errors": ["Against 9 binding energies of H, O and small molecules on Ru, Rh and Ir, derived from measurements, the mean absolute error was 0.33 eV (29% of the mean size) in rev-vdW-DF2, 0.49 (43%) in r²SCAN+rVV10, 0.33 (29%) in optB88-vdW and 0.29 (25%) in RPBE. In rev-vdW-DF2, all of them were too strong. RPBE's error is mostly that of NH₃ and two alkanes, which it binds too weakly or not at all. In rev-vdW-DF2, 7 differences between them of over 0.2 eV (0.61 on average) were 25% off, and 100% had the right sign. So rev-vdW-DF2 missed our pass mark (0.2 eV and 25%, with differences under 50% off and 85% right in sign). Trends between faces are barely tested. No measured case had a halogen, a precursor or a large ligand, or was on Mo or a compound.", "In all 26 whole reactions that were checked against tabulated enthalpies (of metal halides, carbonyls and RuO₄), all four methods put the way from the gaseous precursor to the film too far uphill, by a mean 1.6 to 1.9 eV a molecule (47% to 57% of the mean size). Their spread doesn't show this error, and how it's shared among the steps is unknown.", "A random 75 early fragments were searched again, about three times as hard and from another seed. In rev-vdW-DF2 that found a state over 0.1 eV lower (3% of a mean formation energy) in 6 of them, by at most 0.8 eV. The larger ones among them had had about 50 to 65 starts on PET-MAD, where later ones have 112."], "first_starts_that_became_something_else_on_PET-MAD": {"Ti(cyclo[CH(N)CHCHCHCH])Cl2*": 26, "TiCpNCl* + Cl*": 5, "Ti([CH]1[CH][CH]2[N][CH]2[CH]1)Cl2*": 4, "Ti(NCl)CpCl*": 1, "others": 1}, "formation_energy_eV": {"reaction": "Ti(solid) + 5 CH4(g) + 2 HCl(g) + NH3(g) → TiCpNCl2* + 10 H2(g)", "rev-vdW-DF2": 0.36, "r²SCAN+rVV10": 0.42, "optB88-vdW": -0.18, "RPBE": 2.37, "range": "2.55 eV, 306% of their mean size (0.60 eV without RPBE)", "signs": "differ"}, "in_rev-vdW-DF2": {"bonded": "Ti to 1 Ti; Cl to 1 Ti (×2); N to 1 Ti", "bonds_to_the_slab_Å": {"Ti1–Ti(s)": [3.22], "Cl12–Ti(s)": [2.63], "Cl13–Ti(s)": [2.63], "N14–Ti(s)": [1.85]}, "own_bonds_Å": {"Ti1–C2": 2.38, "Ti1–C4": 2.46, "C2–C4": 1.43, "Ti1–C6": 2.46, "C4–C6": 1.41, "Ti1–C8": 2.37, "C6–C8": 1.43, "Ti1–C10": 2.35, "C2–C10": 1.42, "C8–C10": 1.42, "Ti1–Cl12": 2.39, "Ti1–Cl13": 2.39, "Ti1–N14": 1.73}, "bader_charge_e": -1.15, "bader_charges_e": {"Ti1": 1.8, "C2": -0.15, "C4": -0.12, "C6": -0.12, "C8": -0.15, "C10": -0.12, "Cl12": -0.68, "Cl13": -0.68, "N14": -1.19}, "work_function_eV": {"clean": 3.17, "with_it": 3.72}, "d_band_centre_of_the_bonded_atoms_when_clean_eV": 0.79, "largest_move_of_a_slab_atom_Å": 0.4, "wavenumbers_cm-1": "37 45 47 63 83 100 103 130 182 190 222 248 258 279 340 387 525 598 601 779 795 795 832 832 884 886 898 1004 1014 1053 1057 1126 1252 1355 1363 1424 1439 3131 3133 3144 3153 3163", "structure_Å": "Ti1 0.00 0.00 3.24; C2 -0.96 0.98 5.18; H3 -1.46 1.93 5.06; C4 0.41 0.79 5.53; H5 1.13 1.58 5.71; C6 0.67 -0.59 5.53; H7 1.64 -1.06 5.70; C8 -0.53 -1.27 5.17; H9 -0.64 -2.35 5.05; C10 -1.55 -0.30 4.99; H11 -2.57 -0.50 4.69; Cl12 0.78 2.16 2.56; Cl13 1.54 -1.70 2.55; N14 -1.28 -0.25 2.10; Ti(s) -1.18 -0.24 0.25; Ti(s) 0.52 2.26 -0.06; Ti(s) 1.35 -1.88 -0.06"}, "run_times": ["a search for a fragment's poses with the learned potential PET-MAD (110 atoms): 793 s on 16 vCPUs (Intel Xeon).", "relaxations with a learned potential, and not DFT (110 atoms): 28 s on one shared H100.", "rev-vdW-DF2 relaxation of a slab, 4 runs (96 to 110 atoms): 72 to 623 s each on 16 vCPUs (AMD EPYC, Intel Xeon).", "rev-vdW-DF2 single point on a slab, with a search for lower electronic states, 3 runs (96 to 110 atoms): 53 to 339 s each on 16 vCPUs (AMD EPYC, Intel Xeon).", "r²SCAN+rVV10 single point on a slab, with a search for lower electronic states, 2 runs (96 to 110 atoms): 141 to 176 s each on 16 vCPUs (AMD EPYC).", "optB88-vdW single point on a slab, with a search for lower electronic states, 2 runs (96 to 110 atoms): 53 to 82 s each on 16 vCPUs (AMD EPYC, Intel Xeon).", "RPBE single point on a slab, with a search for lower electronic states, 2 runs (96 to 110 atoms): 87 to 125 s each on 16 vCPUs (AMD EPYC, Intel Xeon).", "rev-vdW-DF2 force constants of an adsorbate by finite differences in the DFT code, 3 runs (110 atoms): 516 to 796 s each on 16 vCPUs (AMD EPYC, Intel Xeon)."]}